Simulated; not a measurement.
{"formula": "Rb2LiMnH6", "space_group": "P-3m1", "property": "effective masses", "method": {"name": "r²SCAN without spin–orbit coupling or phonons, as the bare bands' conductivity masses, averaged over each edge's carriers at 300 K", "program": "The DFT code and BoltzTraP2 26.3.1", "known_error": "We have no test on magnets or on bands as narrow as its holes', whose masses depend strongly on the functional, and whose real carriers often hop as small polarons."}, "notes": ["A carrier's mass is the harmonic mean over directions.", "The distance to the next band is the least at one k-point, among the states within 0.1 eV of the edge.", "A density-of-states mass is that of one band with both spins which would hold as many carriers.", "The moments are held in their order, which a real crystal may have lost at 300 K. Another order, even of nearly the same energy, can halve or double a heavy mass.", "Values are capped at 50 mₑ. A heavier mass is only rough, and the interpolation's noise can make it far too light.", "The remaining notes are on the crystal's structure and ground state.", "r²SCAN can choose the wrong magnetic order, or give one to a crystal that really has none."], "caution": "Some of these results are doubtful; see the notes after them.", "values": {"electron_mass_mₑ": 1.8, "electron_masses_by_direction_mₑ": {"in the ab plane": 2.5, "along c": 1.1}, "electron_density_of_states_mass_mₑ": 2.3, "effective_density_of_conduction_states_at_300_K_per_cm3": 8.5e+19, "conduction_bottom_at": "L", "distance_to_the_next_conduction_band_of_its_spin_eV": 0.13, "distance_to_the_conduction_bottom_of_the_other_spin_eV": 0.52, "hole_mass_mₑ": "over 50", "hole_masses_by_direction_mₑ": {"in the ab plane": "over 50", "along c": 36}, "hole_density_of_states_mass_mₑ": 25, "effective_density_of_valence_states_at_300_K_per_cm3": 3e+21, "valence_top_at": "M", "distance_to_the_next_valence_band_of_its_spin_eV": 2.66, "distance_to_the_valence_top_of_the_other_spin_eV": 1.35}, "structure": {"cell": {"a": 5.906, "c": 4.868}, "sites": [["Rb", "2d", "1/3", "2/3", 0.2514], ["Li", "1a", 0, 0, 0], ["Mn", "1b", 0, 0, 0.5], ["H", "6i", 0.1313, 0.8687, 0.7036]], "relaxed_in": "r²SCAN", "starting_structure": "a calculated one, made by putting other elements into a structure from the Materials Project or the Crystallography Open Database and relaxing it with the learned potential PET-OMat"}, "ground_state": {"method": "r²SCAN", "program": "dft", "energy_above_hull_meV_per_atom": 0, "magnetic_order": "ferromagnetic", "kind_of_order_is_decided_in_this_method": false}, "notes_on_the_results": {"notes": ["Holes, whose edge lies at M: 99 mₑ in the ab plane and 35.6 along c, with a harmonic mean of 62. Their density-of-states mass, that of one band with both spins which would hold as many carriers as all their valleys do, is 24.5 mₑ. At the edge's own wavevector, the next band of its spin lies 3.09 eV lower. Among the states within 0.1 eV of the edge, that vertical distance falls to about 2.66 eV. The other spin's edge lies about 1.35 eV lower.", "HSE06 puts the valence top at K, so the holes' masses may differ from these.", "The gap of these bands, 0.81 eV, is well under HSE06's, 2.85, but HSE06 can overstate the gaps of such compounds, so either may be the nearer.", "The remaining notes are on the crystal's structure and ground state.", "The magnetic order is undecided, since the lowest states are too close to rank with confidence.", "The gap depends on the order: in r²SCAN and on the same k-points, another state, with opposed spins and no net moment, has a gap that is 0.05 eV wider.", "Without a U, the gap in r²SCAN of a compound with moments on an open d shell can be several times too narrow."]}, "run_times": {"this_property": ["r²SCAN single point with band energies, 5 runs (10 atoms, 384 k-points, spin-polarised): from 6 s (bands at 53 k-points) to 10 s (bands at 320 k-points) on 16 vCPUs, summing to 41 s.", "r²SCAN single point with band energies (10 atoms, 384 k-points, bands at 1 k-point, spin-polarised): 17 s on 4 vCPUs (Intel Xeon).", "BoltzTraP2, band interpolation and Boltzmann transport (10 atoms, 3 bands, 191 irreducible k-points): 6 s on 4 vCPUs (AMD EPYC).", "Together these used 12 vCPU-minutes."]}}